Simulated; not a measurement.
{"formula": "Ag3SnP7", "space_group": "P2_1/m", "property": "pair of antisites", "of": {"defect": "Ag and Sn on each other's sites", "charge": 0}, "method": {"name": "r²SCAN supercell, relaxed in a fixed cell", "program": "dft", "known_error": "It wasn't checked against measurement; in our tests larger cells changed it by up to 0.52 eV, and may change it by more where the two atoms aren't neighbours or leave their sites."}, "notes": ["Two nearby atoms of unlike elements, from among Ag and Sn, were exchanged in a supercell of 66 atoms that repeats every 10.5 Å, and all atoms were relaxed in the fixed cell.", "Only the neutral defect was calculated, though in a crystal with a gap a charged one may cost less.", "An element's sites are numbered in the order in which the structure lists them.", "The values leave out spin–orbit coupling."], "structure": {"cell": {"a": 6.387, "b": 11.139, "c": 6.539, "beta": 108.28}, "sites": [["Ag", "2e", 0.0745, 0.25, 0.3252], ["Ag", "4f", 0.3084, 0.6033, 0.684], ["Sn", "2e", 0.6922, 0.25, 0.9569], ["P", "2e", 0.2695, 0.25, 0.7257], ["P", "4f", 0.1664, 0.081, 0.8412], ["P", "4f", 0.1958, 0.5901, 0.2833], ["P", "4f", 0.2788, 0.0888, 0.195]], "relaxed_in": "r²SCAN", "starting_structure": "a measured one from the Crystallography Open Database"}, "values": {"energy_to_exchange_two_nearby_atoms_eV": 0.48}, "ground_state": {"method": "r²SCAN", "program": "dft", "energy_above_hull_meV_per_atom": 0, "magnetic_order": "none"}, "notes_on_the_results": {"notes": ["The cheapest pair is Ag1–Sn (2.84 Å), whose exchange takes 0.48 eV.", "The mean distance to the atoms that were nearest to each site goes from 2.52 to 2.68 Å with Sn on Ag1's site (3 P) and from 2.74 to 2.70 Å with Ag on Sn's site (1 Sn, 2 Ag and 3 P, which end at 2.50 to 2.94 Å).", "The crystal's gap in r²SCAN is 0.71 eV, and the swap leaves no level deep in it, and no free electrons or holes.", "A learned potential (PET-OMat) gave DFT its first guesses, and found no other low minimum by pushing the atoms around this pair, leaving aside any in which it goes back. Also relaxed: Ag2–Sn (2.86 Å), 0.30 eV higher.", "The remaining notes are on the crystal's structure and ground state.", "At its size, the gap in r²SCAN is typically 20 to 40% too narrow, by our tests, and can be under half the real one."]}, "run_times": {"this_property": ["The learned potential PET-OMat, relaxations of a supercell with an antisite pair (66 atoms, 2 defect positions): 28 s on 16 vCPUs (Intel Xeon).", "r²SCAN relaxation in a fixed cell, 3 runs (66 atoms, 6 k-points, 5 steps): 18 to 27 s each on 16 vCPUs, summing to 67 s.", "r²SCAN single point, 6 runs: from 7 s (22 atoms, 108 k-points) to 80 s (66 atoms, 36 k-points) on 16 vCPUs, summing to 3.6 min.", "r²SCAN single point (22 atoms, 18 k-points): 9 s on 4 vCPUs (AMD EPYC).", "Together these used 83 vCPU-minutes.", "Its runs, timed or not, include those on the perfect crystal."]}}